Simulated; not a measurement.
{"formula": "Li4Pt", "space_group": "I4/m", "property": "optical response and colour of a metal", "method": {"name": "r²SCAN", "program": "dft", "known_error": "In our tests on 21 metals, its reflectance near 633 nm missed the measured one by 4 percentage points in the median, but by 19 to 28 in copper, TiN and AuAl₂, and in an earlier test by 38 in VN."}, "notes": ["The spectrum is that of independent particles, without local fields or spin–orbit coupling. The free electrons' damping isn't calculated, but taken as 0.1 eV. The transitions between bands are smeared by 0.1 eV, and their lifetimes, which would smooth peaks and dips, are left out.", "A reflectance is a flat surface's at normal incidence, and the colour is that of its mirror reflection in daylight. They and ε are means over polarisations. The film is free-standing and has that mean ε, and the sunlight is AM1.5G. The sphere is far smaller than the wavelength, and a value for a range is a mean over photon energy.", "The lowest plasmon is taken as the first energy at which ε₁ rises through zero with an ε₂ under 2, or under 5 if that zero is sharp. The strongest peak of energy loss can lie far higher."], "structure": {"cell": {"a": 6.003, "c": 4.048}, "sites": [["Li", "8h", 0.2167, 0.3883, 0], ["Pt", "2a", 0, 0, 0]], "relaxed_in": "r²SCAN", "starting_structure": "a calculated one from the Alexandria database"}, "values": {"unscreened_plasma_energy_of_free_electrons_eV": 4.92, "least_unscreened_plasma_energy_over_polarisations_eV": 4.63, "polarisation_of_plasmon_and_onset": "none, as they are those of the mean ε", "lowest_plasmon_eV": 7.47, "interband_onset_eV": null, "reflectance_percent": {"450 nm": 53, "550 nm": 68, "633 nm": 76, "650 nm": 76}, "permittivity_at_633_nm": {"ε1": -12, "ε2": 8.0}, "interband_ε2": {"0.5 eV": 12, "0.75 eV": 25, "1 eV": 50, "1.25 eV": 34, "1.5 eV": 21, "2 eV": 7.2, "3 eV": 5.7, "5 eV": 2.7}, "plasmonic_quality_−ε1/ε2_at_633_nm": 1.5, "colour_CIELAB": {"L*": 85, "a*": 5, "b*": 13, "C*": 14}, "sunlight_absorbed_by_an_opaque_piece_percent": 31, "daylight_through_a_10_nm_film_percent": 48, "width_of_hyperbolic_range_eV": 0.0, "absorption_of_a_small_sphere_in_water_um2_per_um3": {"400 to 700 nm": 34, "700 to 1350 nm": 3.7}, "mean_interband_ε2_from_800_to_2500_nm": 31}, "ground_state": {"method": "r²SCAN", "program": "dft", "energy_above_hull_meV_per_atom": 12, "magnetic_order": "none"}, "notes_on_the_results": {"notes": ["The free electrons' plasma energy is 4.92 eV (5.1 across c and 4.6 along c). The mean ε₁ first rises through zero at 0.81 eV, but with an ε₂ of 34 that is too damped to count as a plasmon. The lowest zero that is sharp, or has little loss, is the plasmon at 7.47 eV. By axis, the lowest plasmons are: 7.54 eV across c and 7.36 eV (a zero at 0.75 eV is too damped) along c.", "Up to 8 eV, the mean ε₂ of the transitions between bands has a local peak of 51 at 1.0 eV. It is already over 1 at 0.3 eV, the lowest energy that is looked at, so no onset is given. A clear window, in which it stays under 1 just above the plasmon, is looked for only where the plasmon lies under 5 eV.", "At 633 nm, by axis, ε is −13 + 6.0i across c and −10 + 12i along c. Depending on the polarisation, it reflects 80% across c and 67% along c, a contrast of 13 points.", "Between 0.5 and 5 eV, a small sphere of it in water absorbs with its most prominent peak at 4.94 eV, where its cross-section for each volume is 135 μm² per μm³ and ε is −1.9 + 2.6i for the polarisation that absorbs most. The sphere's plasmon needs ε₁ near −3.5 and a small ε₂.", "From 0.76 eV to 1.06 eV, ε₁ is negative for one polarisation and positive for another, and that is the widest of several such stretches. But to count as hyperbolic it has to be larger in size than ε₂ in both, and no such range is 0.05 eV wide. Within that stretch it comes nearest at 1.01 eV, where ε is −10 + 53i across c and 9.4 + 50i along c."]}, "run_times": {"this_property": ["r²SCAN single point with independent-particle optics (5 atoms, 864 k-points, 432-point k-mesh for the optics, 46 bands, k·p interpolation between the k-points): 16 s on 4 vCPUs (AMD EPYC)."]}}